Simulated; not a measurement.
{"material": "amorphous Sn₄₃In₂₈Zn₁₇Ga₁₂ oxide", "family": "amorphous oxide semiconductors", "design": {"base": "Sn", "second": "Zn", "second_percent": 17, "third": "In", "third_percent": 28, "fourth": "Ga", "fourth_percent": 12}, "nominal_atomic_percent": {"Ga": 4.56, "In": 10.65, "O": 61.98, "Sn": 16.35, "Zn": 6.46}, "method": "One cell of this glass, which learned potentials quenched from the melt and DFT then relaxed. One cell's values scatter about the glass's. Springs kept the hot anions from pairing. So fast a quench leaves more disorder than a real glass has, and the composition may really crystallise or unmix. VASP then calculated the cells in r²SCAN+rVV10 at one k-point, without spin. A cell counts as relaxed if no force is over 0.15 eV/Å. A learned potential proposes how the ions follow a strain or a field, and directions in which it slides are pinned. That can leave one cell's modulus a fifth too high. The moduli are Voigt's averages, an upper bound. Neighbours are counted within 1.32 times the cation's usual distance to its three nearest anions, and their means are over the cations. The mean bond length averages each kind of bond's median. The formation energy is from the elements' crystals and molecules, whose runs had their own cutoff and k-meshes, with no correction. The electrons' responses are plain r²SCAN's. ε∞ is from our DFT code, by perturbation theory on a 3×3×3 mesh, with the cells as VASP had relaxed them. The ions' part of κ is VASP's, with Born charges from a finite field at one k-point. The spectrum is VASP's, of independent electrons on a 3×3×3 mesh, with the empty bands raised by HSE06's shift. Tauc's line is fitted where α is 30,000 to 200,000 per cm, and no gap is given where it ends well below the cells' lowest transitions. The index is at 633 nm, from our DFT code's ε∞, with that spectrum's dispersion.", "check_against_measurements": {"summary": "Against measurements on dense films and bulk glasses of oxides and oxynitrides, this method's mean error, and its root-mean-square error in a change, were: density 1% low and 5% (45 cases); Young's modulus 18% low and 21% (29 cases); index 1% high and 3% (34 cases); dielectric constant κ 3% low and 37% (76 cases); Tauc gap 13% low and 23% (31 cases, and 1 with no value). Over amorphous materials of all sorts, they were 1% high and 2% for 50 bond lengths, and 1% high and 13% for 53 coordination numbers. No formation energy or thermal conductivity was compared. Those cases had ε∞ from VASP's finite field at one k-point, so the index and κ with our DFT code's ε∞ haven't been compared with measurements.", "properties": {"density": {"bar": "met", "least_change_taken_as_resolved": "12%"}, "Young's modulus": {"bar": "missed, with an error in a change of 21% (23% among films), against a bar of 11% and 64% for predicting no change", "least_change_taken_as_resolved": "26%"}, "refractive index": {"bar": "missed, with an error in a change of 4.1% among films, against a bar of 3.5% and 19% for predicting no change", "least_change_taken_as_resolved": "7%"}, "dielectric constant κ": {"bar": "missed, with an error in a change of 37% (45% among films), against a bar of 15% and 90% for predicting no change", "least_change_taken_as_resolved": "57%"}, "mean bond length": {"bar": "missed, with an error in a change of 2.7% among films, against a bar of 2% and 22% for predicting no change", "least_change_taken_as_resolved": "4%"}, "mean coordination number": {"bar": "missed, with an error in a change of 13% (15% among films), against a bar of 10% and 69% for predicting no change", "least_change_taken_as_resolved": "17%"}}}, "atoms_in_the_cell": {"Ga": 4, "In": 10, "O": 62, "Sn": 17, "Zn": 7}, "density_g_per_cm3": 6.45, "youngs_modulus_gpa": 110.179, "mean_coordination": 5.289, "mean_bond_length_angstrom": 2.065, "formation_energy_ev_per_atom": -1.747, "static_dielectric_constant": 14.62, "refractive_index": 2.144, "bulk_modulus_gpa": 107.051, "shear_modulus_gpa": 41.469, "electronic_dielectric_constant": 4.332, "hse06_gap_between_levels_at_gamma_ev": 2.122, "failures": [], "structure_from_the_learned_potential": {"cubic_cell_side_angstrom": 10.824, "positions_angstrom": {"Ga": [[3.104, 4.664, 5.455], [8.625, 2.803, 0.132], [1.785, 4.758, 2.539], [5.965, 1.743, 5.605]], "In": [[6.548, 9.371, 7.521], [2.991, 5.448, 9.462], [3.474, 1.713, 3.762], [6.232, 5.188, 0.246], [6.818, 10.822, 0.633], [10.767, 6.636, 4.847], [9.32, 9.878, 5.436], [8.646, 1.965, 3.323], [7.86, 7.721, 10.126], [6.865, 2.054, 8.567]], "O": [[4.306, 9.284, 7.576], [5.473, 9.732, 1.806], [0.081, 2.567, 6.989], [6.034, 7.377, 0.207], [4.452, 6.636, 8.46], [1.511, 2.903, 3.255], [0.519, 8.456, 1.243], [3.771, 7.193, 2.032], [3.661, 1.297, 1.774], [3.934, 1.761, 9.645], [9.035, 2.791, 9.129], [2.005, 3.756, 8.599], [9.772, 7.91, 6.13], [9.922, 3.434, 4.404], [6.471, 5.234, 5.26], [9.458, 5.056, 6.858], [6.504, 7.4, 6.65], [7.127, 5.914, 9.125], [0.065, 5.191, 1.751], [5.877, 10.361, 9.493], [3.729, 6.484, 5.581], [2.612, 0.631, 7.774], [8.057, 0.59, 7.743], [6.382, 5.937, 2.415], [2.162, 3.736, 0.879], [7.723, 2.168, 5.391], [5.032, 8.337, 4.072], [1.823, 0.554, 4.631], [2.163, 8.601, 5.74], [2.491, 9.306, 2.88], [0.693, 0.294, 1.446], [9.665, 2.239, 1.478], [0.008, 0.665, 9.71], [2.041, 6.604, 0.077], [1.733, 6.511, 7.99], [7.255, 9.974, 5.554], [5.417, 3.636, 1.599], [10.169, 0.732, 4.26], [10.675, 10.429, 6.971], [7.332, 0.509, 2.712], [8.255, 8.838, 8.526], [2.686, 9.552, 10.281], [8.176, 4.519, 0.488], [1.528, 6.56, 3.49], [4.931, 0.412, 4.745], [3.501, 4.748, 3.58], [7.413, 8.376, 3.284], [10.6, 8.213, 9.685], [5.007, 2.932, 4.573], [7.05, 3.898, 7.47], [10.442, 5.322, 9.376], [6.999, 1.893, 10.657], [5.232, 1.608, 7.311], [1.195, 4.987, 5.714], [8.651, 9.673, 0.608], [7.637, 3.823, 3.313], [2.601, 2.752, 5.745], [4.194, 4.34, 7.027], [10.256, 8.922, 3.707], [9.002, 6.974, 0.931], [4.591, 4.304, 10.073], [8.903, 5.997, 4.196]], "Sn": [[3.913, 10.588, 9.121], [9.909, 1.186, 8.07], [3.232, 7.604, 7.185], [0.773, 10.313, 3.231], [6.199, 10.056, 3.798], [2.537, 8.373, 1.003], [10.594, 9.927, 10.823], [3.113, 7.703, 4.047], [0.648, 2.38, 5.032], [3.936, 2.821, 0.562], [5.725, 7.758, 2.128], [8.293, 4.193, 5.376], [3.386, 2.53, 7.691], [0.013, 6.501, 0.167], [0.509, 4.73, 7.613], [5.9, 5.599, 7.381], [5.653, 4.404, 3.44]], "Zn": [[1.798, 10.414, 6.4], [7.374, 7.135, 4.934], [9.047, 8.445, 2.234], [8.605, 4.738, 8.694], [10.066, 8.347, 7.901], [8.865, 5.155, 2.287], [0.781, 2.321, 1.401]]}}, "structure_relaxed_by_dft": {"cubic_cell_side_angstrom": 10.801, "positions_angstrom": {"Ga": [[3.115, 4.638, 5.442], [8.607, 2.798, 0.133], [1.784, 4.756, 2.528], [5.96, 1.727, 5.591]], "In": [[6.548, 9.376, 7.505], [2.98, 5.423, 9.458], [3.469, 1.7, 3.747], [6.219, 5.177, 0.235], [6.793, 0.003, 0.625], [10.744, 6.613, 4.833], [9.299, 9.844, 5.427], [8.636, 1.963, 3.317], [7.83, 7.72, 10.101], [6.835, 2.082, 8.55]], "O": [[4.286, 9.262, 7.554], [5.444, 9.711, 1.794], [0.07, 2.568, 6.974], [6.0, 7.367, 0.197], [4.427, 6.62, 8.453], [1.519, 2.908, 3.246], [0.517, 8.426, 1.253], [3.767, 7.16, 2.035], [3.647, 1.282, 1.759], [3.938, 1.744, 9.626], [9.018, 2.787, 9.102], [1.999, 3.734, 8.585], [9.766, 7.885, 6.117], [9.905, 3.442, 4.394], [6.446, 5.234, 5.247], [9.44, 5.052, 6.848], [6.489, 7.405, 6.64], [7.098, 5.91, 9.102], [0.059, 5.174, 1.746], [5.857, 10.312, 9.486], [3.724, 6.47, 5.587], [2.588, 0.625, 7.77], [8.011, 0.582, 7.752], [6.39, 5.925, 2.404], [2.177, 3.74, 0.86], [7.723, 2.166, 5.392], [5.031, 8.308, 4.068], [1.828, 0.555, 4.623], [2.143, 8.576, 5.722], [2.494, 9.283, 2.881], [0.701, 0.289, 1.439], [9.654, 2.224, 1.474], [10.796, 0.672, 9.695], [2.042, 6.588, 0.087], [1.704, 6.495, 7.977], [7.237, 9.98, 5.534], [5.405, 3.629, 1.597], [10.148, 0.732, 4.255], [10.646, 10.411, 6.96], [7.298, 0.528, 2.698], [8.255, 8.809, 8.494], [2.671, 9.521, 10.256], [8.165, 4.52, 0.468], [1.528, 6.541, 3.481], [4.907, 0.402, 4.729], [3.514, 4.76, 3.566], [7.403, 8.372, 3.265], [10.605, 8.191, 9.665], [4.991, 2.927, 4.57], [7.033, 3.899, 7.445], [10.425, 5.291, 9.366], [6.958, 1.906, 10.637], [5.215, 1.586, 7.296], [1.201, 4.959, 5.699], [8.632, 9.662, 0.596], [7.616, 3.807, 3.306], [2.602, 2.733, 5.742], [4.193, 4.325, 7.027], [10.246, 8.896, 3.707], [8.972, 6.957, 0.924], [4.6, 4.273, 10.022], [8.877, 5.995, 4.185]], "Sn": [[3.899, 10.555, 9.096], [9.873, 1.184, 8.05], [3.204, 7.587, 7.182], [0.776, 10.298, 3.23], [6.18, 10.035, 3.778], [2.536, 8.351, 1.013], [10.58, 9.901, 10.796], [3.113, 7.679, 4.046], [0.649, 2.388, 5.023], [3.944, 2.804, 0.552], [5.714, 7.739, 2.121], [8.273, 4.199, 5.365], [3.38, 2.517, 7.679], [0.01, 6.479, 0.17], [0.508, 4.712, 7.599], [5.879, 5.604, 7.364], [5.645, 4.396, 3.431]], "Zn": [[1.791, 10.389, 6.385], [7.339, 7.132, 4.912], [9.046, 8.42, 2.23], [8.587, 4.746, 8.687], [10.065, 8.312, 7.885], [8.831, 5.162, 2.281], [0.795, 2.321, 1.377]]}}, "run_times": ["r²SCAN response to a field in our DFT code, 4 runs (97 to 100 atoms): 27 to 39 s each on one H100."]}